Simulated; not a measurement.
{"formula": "Rb5Pu2F12", "space_group": "C2/m", "property": "plasma frequency and Fermi velocity", "method": {"name": "r²SCAN+U (U = 1 eV on Pu)", "program": "The DFT code and BoltzTraP2 26.3.1", "known_error": "In our tests on 28 metals, its plasma frequencies missed the measured ones by 13% in the median and were mostly too high, most of all in the magnets Fe and FeSn, at 1.7 and 2.6 times the measured."}, "notes": ["BoltzTraP2 interpolated the bands from 418 irreducible k-points. The sums over the Fermi surface are at 300 K, without spin–orbit coupling. The plasma frequency is Drude's, unscreened. All electrons are taken to have one mean free path λ, which isn't calculated. Correlations that make electrons heavier are left out.", "In reality an actinide's 5f bands are much changed by spin–orbit coupling and by correlation, which are left out, so these figures are only a rough guide wherever those bands reach the Fermi level.", "These figures depend on the U, and this method can leave a real Mott insulator metallic.", "These are the figures of the magnetic order that is given, and can change much with that order.", "The remaining notes are on the crystal's structure and ground state.", "r²SCAN+U can choose the wrong magnetic order, or give one to a crystal that really has none."], "caution": "Some of these results are doubtful; see the notes after them.", "values": {"plasma_frequency_eV": 0.24, "rms_fermi_velocity_1e5_m_per_s": 0.27, "resistivity_times_mean_free_path_1e-16_ohm_m2": 249, "lowest_plasma_frequency_eV": 0.01, "highest_plasma_frequency_eV": 0.41, "resistivity_times_mean_free_path_along_best_axis_1e-16_ohm_m2": 83.4, "resistivity_times_mean_free_path_along_worst_axis_1e-16_ohm_m2": null, "spin_polarisation_of_current_percent": 100}, "structure": {"cell": {"a": 13.891, "b": 8.06, "c": 7.829, "beta": 120.55}, "sites": [["Rb", "2a", 0, 0, 0], ["Rb", "4i", 0.2677, 0, 0.5081], ["Rb", "4i", 0.2978, 0, 0.9786], ["Pu", "4h", 0, 0.2478, 0.5], ["F", "4i", 0.0749, 0, 0.6841], ["F", "4i", 0.4946, 0, 0.3363], ["F", "8j", 0.0836, 0.2124, 0.3194], ["F", "8j", 0.1867, 0.2906, 0.7335]], "relaxed_in": "r²SCAN+U (U = 1 eV on Pu)", "starting_structure": "a calculated one from the Alexandria database"}, "ground_state": {"method": "r²SCAN+U", "program": "dft", "energy_above_hull_meV_per_atom": 28, "magnetic_order": "ferromagnetic", "kind_of_order_is_decided_in_this_method": false}, "notes_on_the_results": {"notes": ["The plasma frequency is 0.41 eV along b, 0.02 at 6° from a and 0.01 at 6° from the normal to the ab plane, with a root mean square of 0.24.", "The resistivity times λ is 83.4 × 10⁻¹⁶ Ω m² along b, 28000 at 15° from a and 45000 at 15° from the normal to the ab plane, with a harmonic mean of 249. A product of over 999 isn't given as a value, since it is only rough, and the k-mesh's noise can make it far too low.", "The mean plasma frequency is 0.24 eV for the majority spin and 0.00 eV for the minority spin, which add in squares. In these sums the two spins have 0.61 and 0.00 states per eV and atom. With one relaxation time, the current's spin polarisation is 100%, in favour of the majority spin.", "A plasma frequency under 0.2 eV may be mostly the k-mesh's noise.", "The remaining notes are on the crystal's structure and ground state.", "The ground state's moments on plutonium are the spins alone, without the orbital moments that spin–orbit coupling brings. The real moments on plutonium, and their order, may be quite different, or they may vanish.", "The magnetic order is undecided, since the lowest states are too close to rank with confidence.", "The crystal comes out as a metal with its U, which suits insulators: a U favours moments, and an order of charges or orbitals that would open a gap can be missed."]}, "run_times": {"this_property": ["r²SCAN+U single point with band energies, 5 runs (19 atoms, 252 k-points, spin-polarised): from 3.4 min (bands at 165 k-points) to 4.5 min (bands at 418 k-points) on 16 vCPUs (Intel Xeon), summing to 20 min.", "BoltzTraP2, band interpolation and Boltzmann transport, 3 runs (19 atoms, 2 bands): from 2 s (59 irreducible k-points) to 2 s (418 irreducible k-points) on 4 vCPUs (Intel Xeon), summing to 6 s.", "Together these used 5.4 vCPU-hours."]}}